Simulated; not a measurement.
{"formula": "Pb3SnTe4", "space_group": "P4/mmm", "property": "Seebeck coefficient against doping and temperature", "of": {"carriers": "holes"}, "method": {"name": "Boltzmann equation at a constant relaxation time, on HSE06's bands with spin–orbit coupling, as our own script fitted them to its levels and r²SCAN's", "program": "The DFT code and BoltzTraP2 26.3.1", "known_error": "In our tests on five undoped semimetals at 300 K, it had the wrong sign in two, and missed the measured coefficients by 8 to 79 μV/K, while it gave another, Fe₂VAl, a false gap of about 1 eV. In later tests with the DFT code on ScAs and WSi₂, whose bands overlap by over 1 eV, it had the right signs, and missed their small coefficients by up to 7 μV/K. In our tests on 16 doped crystals with gaps under 1 eV in r²SCAN, it missed 66 measured coefficients by 20 μV/K in the median, and nine in ten by under 70."}, "notes": ["BoltzTraP2 interpolated the bands from 233 k-points that symmetry leaves distinct, and misses further points near the edges by about 2 meV.", "The undoped values hang on the gap, and the coefficient above all on the assumption that electrons and holes have the same relaxation time.", "Each mass is that of one parabolic band with as many holes and the same conductivity or Seebeck coefficient. Those are of the holes alone, and count the undoped crystal's own among them.", "The values without an axis are for grains of all orientations side by side.", "While one sign of carrier conducts, the coefficient depends on how the relaxation time changes with energy, and not on its length. The second set of values has scattering in proportion to the density of states, which in doped crystals missed measurements by more, nearly always falling short, and sometimes had the wrong sign.", "Doping only moves the Fermi level in the static crystal's bands, which is crude at 10²¹ per cm³. Phonon drag and polarons are left out, and whether the crystal can be so doped or so heated isn't calculated.", "The remaining notes are on the crystal's structure and ground state.", "Without spin–orbit coupling, the gap in r²SCAN+rVV10 of a compound of Pb, Bi or Po can be far wider than the real one, as it is in PbTe and Bi₂Te₃.", "With spin–orbit coupling a gap in r²SCAN+rVV10 is usually too narrow, so it needn't be nearer the real one than the gap without."], "caution": "Some of these results are doubtful; see the notes after them.", "values": {"net_doping_per_cm3": [1e+18, 1e+19, 1e+20, 1e+21], "seebeck_coefficient_microvolt_per_K": {"300 K": [56, 109, 82, 38], "600 K": [-12, 128, 165, 73], "900 K": [-14, 51, 208, 103]}, "seebeck_coefficient_with_scattering_by_density_of_states_microvolt_per_K": {"300 K": [18, 42, -9, 10], "600 K": [-53, 0, -3, 17], "900 K": [-54, -47, -3, 16]}, "seebeck_coefficient_by_axis_microvolt_per_K": {"a": {"300 K": [42, 110, 89, 40], "600 K": [-20, 126, 167, 77], "900 K": [-15, 50, 210, 107]}, "c": {"300 K": [83, 107, 68, 35], "600 K": [2, 132, 160, 65], "900 K": [-11, 54, 203, 95]}}, "conductivity_over_relaxation_time_1e18_per_ohm_m_s": {"300 K": [0.65, 2.5, 14, 100], "600 K": [2.2, 2.7, 13, 96], "900 K": [5.1, 5.0, 13, 87]}, "conductivity_over_relaxation_time_by_axis_1e18_per_ohm_m_s": {"a": {"300 K": [0.63, 2.3, 14, 100], "600 K": [2.2, 2.6, 13, 95], "900 K": [5.1, 5.0, 13, 88]}, "c": {"300 K": [0.68, 2.8, 13, 110], "600 K": [2.2, 2.8, 13, 98], "900 K": [5.0, 5.0, 12, 85]}}, "undoped_seebeck_coefficient_microvolt_per_K": {"300 K": -40, "600 K": -32, "900 K": -21}, "undoped_seebeck_coefficient_with_scattering_by_density_of_states_microvolt_per_K": {"300 K": -58, "600 K": -59, "900 K": -55}, "undoped_seebeck_coefficient_by_axis_microvolt_per_K": {"a": {"300 K": -54, "600 K": -39, "900 K": -22}, "c": {"300 K": -11, "600 K": -18, "900 K": -18}}, "undoped_conductivity_over_relaxation_time_1e18_per_ohm_m_s": {"300 K": 0.63, "600 K": 2.3, "900 K": 5.1}, "undoped_conductivity_over_relaxation_time_by_axis_1e18_per_ohm_m_s": {"a": {"300 K": 0.63, "600 K": 2.3, "900 K": 5.1}, "c": {"300 K": 0.62, "600 K": 2.2, "900 K": 5.0}}, "undoped_carriers_of_each_sign_per_cm3": {"300 K": 9.2e+17, "600 K": 4.4e+18, "900 K": 1.4e+19}, "fermi_level_below_the_valence_band_top_eV": {"300 K": [-0.02, 0.06, 0.21, 0.42], "600 K": [-0.04, 0.02, 0.17, 0.41], "900 K": [-0.06, -0.03, 0.12, 0.39]}, "conductivity_mass_in_electron_masses": {"300 K": [0.1, 0.12, 0.2, 0.27], "600 K": [0.14, 0.15, 0.21, 0.29], "900 K": [0.2, 0.21, 0.24, 0.33]}, "seebeck_mass_in_electron_masses": {"300 K": [0.19, 0.19, 0.62, 1.3], "600 K": [0.31, 0.35, 0.77, 1.3], "900 K": [0.63, 0.65, 0.89, 1.2]}, "highest_power_factor_over_relaxation_time_1e10_W_per_m_K2_s": {"300 K": 30, "600 K": 68, "900 K": 100}, "doping_at_that_power_factor_per_cm3": {"300 K": 4e+20, "600 K": 5e+20, "900 K": 6e+20}, "seebeck_coefficient_at_that_power_factor_microvolt_per_K": {"300 K": 77, "600 K": 115, "900 K": 137}, "with_a_coefficient_of_at_least_100_microvolt_per_K": {"highest_power_factor_over_relaxation_time_1e10_W_per_m_K2_s": {"300 K": 3.0}, "doping_at_that_power_factor_per_cm3": {"300 K": 1e+19}, "seebeck_coefficient_at_that_power_factor_microvolt_per_K": {"300 K": 100}}, "gap_of_these_bands_eV": 0.06}, "structure": {"cell": {"a": 4.563, "c": 12.904}, "sites": [["Pb", "1a", 0, 0, 0], ["Pb", "2h", 0.5, 0.5, 0.2508], ["Sn", "1b", 0, 0, 0.5], ["Te", "1c", 0.5, 0.5, 0], ["Te", "1d", 0.5, 0.5, 0.5], ["Te", "2g", 0, 0, 0.2534]], "relaxed_in": "r²SCAN+rVV10", "starting_structure": "a calculated one from the Materials Project"}, "ground_state": {"method": "r²SCAN+rVV10", "program": "dft", "energy_above_hull_meV_per_atom": 5, "magnetic_order": "none"}, "notes_on_the_results": {"notes": ["The bands are r²SCAN's, corrected by a fit to HSE06's own levels at 48 k-points. Near the edges the fit misses a point that is left out of it by about 18 meV, on average.", "The bands have a gap of 0.06 eV, against a gap of 0.02 eV in r²SCAN with spin–orbit coupling. A narrow gap or an overlap can change much with the method, and these results with it.", "Within 0.3 eV of their top, the valence bands have maxima at a point near k = (0.49, 0.01, 0) (2 valleys) and at X (2 valleys, 0.20 eV lower). Here k is in the reciprocal axes of the conventional cell. Valleys with a barrier of under 15 meV between them count as one.", "The undoped crystal's own electrons and holes change the coefficient by 10 μV/K or more up to 10¹⁸ per cm³ at 300 K, up to 10¹⁹ at 600 K and up to 10²⁰ at 900 K, and the second set's often at heavier doping and lower temperature too. Those values, of which some even have their sign reversed, hang on the gap, and on giving electrons and holes the same relaxation time.", "The highest power factor is sought among the dopings of 10¹⁷ to 10²¹ per cm³ that give the coefficient the carriers' own sign, and leave the Fermi level within 0.5 eV of the gap. At 300 K its coefficient is under 100 μV/K in size, so the carriers' own conduction of heat would leave a poor thermoelectric."]}, "run_times": {"this_property": ["r²SCAN single point, 2 runs (8 atoms): 5 s (32 k-points) and 6 s (128 k-points) on 4 vCPUs (AMD EPYC).", "r²SCAN single point with band energies, 2 runs (8 atoms, 100 k-points): 7 s (bands at 4 k-points) and 12 s (bands at 69 k-points) on 4 vCPUs (AMD EPYC).", "r²SCAN+SOC single point with band energies, 7 runs (8 atoms, 100 k-points): from 6 s (bands at 2 k-points) to 57 s (bands at 80 k-points) on 16 vCPUs, summing to 2.5 min.", "Gaussian-process model of a hybrid's correction to the bands, 4 runs: 1 to 2 s each on 4 vCPUs (AMD EPYC), summing to 7 s.", "HSE06+SOC single point with band energies, 3 runs (8 atoms, 16 k-points, light settings): from 91 s to 2.6 min (both of those: bands at 12 k-points) on 16 vCPUs (AMD EPYC), summing to 6.6 min.", "BoltzTraP2, band interpolation and Boltzmann transport (8 atoms, 9 bands, 233 irreducible k-points): 7 s on 4 vCPUs (AMD EPYC).", "BoltzTraP2, band interpolation and search for valleys (8 atoms, 9 bands, 233 irreducible k-points): 6 s on 4 vCPUs (AMD EPYC).", "Together these used 2.5 vCPU-hours."]}}